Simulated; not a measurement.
{"series": "Fe on Al's site in different crystals", "what_changes": "the host, in order of its band gap", "about": "These values are gathered from the members' own records, and the series may have further members that aren't given here. A pair of members is compared in the methods that have both. The methods disagree on it if two put it in opposite orders, each by more than any stated margin, and it's otherwise too close to tell if one is within that margin. Signs are counted likewise. A percentage is null where the mean size is within the margin. Agreement between methods doesn't show that they're right.", "quantities": [{"quantity": "the donor level, at which it stops being positive, in eV below the conduction-band bottom", "methods_and_checks": ["Each member is one guest atom in a supercell at one k-point, corrected for the cell's size, and usually by a larger cell in r²SCAN, which in narrow gaps has four. With VASP its structures were searched for in PBEsol and relaxed in r²SCAN, with rVV10 where that is named. The hybrids HSE06 and DD-RSH-CAM, in our DFT code, start mainly from those and from each other's, and r²SCAN's levels are set against HSE06's band edges, so the three aren't independent. Spin–orbit coupling is left out. Where an element has several sites, members may be on different ones. A value that isn't settled is left out, and the members' own records have further doubts. On 104 measured levels r²SCAN was 14% of the gap off on average, which passed our mark. It missed on 3d metals on a site and in Ge. On 105 measured levels HSE06 was 13% of the gap off on average, which passed our mark. It missed on 3d metals on a site, on interstitials and in Ge. On 98 measured levels DD-RSH-CAM was 16% of the gap off on average, which passed our mark. It missed on 3d metals on a site, on interstitials, in Ge, on single acceptors, on interstitial hydrogen and on 3d metals. The tests of the method as it's run here weren't blind: the calculation, and our rules for which values count, were refined after results on those cases had been seen, though nothing was fitted to them. In earlier blind tests against measurement, all three passed our mark on hydrogen and missed it on single donors, and r²SCAN passed it on 3d metals and missed it on single acceptors. A level in the gap is never negative, so the tally of signs says nothing here."], "members": [{"member": "In3AlAs4 (P-43m)", "note": "None was found in each method."}, {"member": "GaAlSb2 (P-4m2)", "note": "None was found in each method."}, {"member": "Al2SbAs (P-4m2)", "note": "None was found in r²SCAN+rVV10. It isn't settled in HSE06 and DD-RSH-CAM."}, {"member": "Ga7AlAs8 (F-43m)", "note": "None was found in each method."}, {"member": "Al4Sb3As (P-43m)", "note": "None was found in each method."}, {"member": "Ga3AlAs4 (P-43m)", "note": "None was found in each method."}, {"member": "Al8SbAs7 (F-43m)", "note": "None is counted, though there may be one, in each method."}, {"member": "AlSb (F-43m)", "note": "None was found in each method."}, {"member": "GaAlAs2 (P-4m2)", "note": "None was found in each method."}, {"member": "AlAs (F-43m)", "note": "None was found in DD-RSH-CAM. None is counted, though there may be one, in r²SCAN and HSE06."}, {"member": "InAl3As4 (P-43m)", "note": "None was found in each method."}, {"member": "Ga3AlP4 (P-43m)", "note": "None was found in each method."}, {"member": "InAlP2 (P-4m2)", "note": "None was found in each method."}, {"member": "AlP (F-43m)", "note": "None is counted, though there may be one, in each method."}, {"member": "GaAl3P4 (P-43m)", "note": "None was found in each method."}, {"member": "InAl3P4 (P-43m)", "note": "None was found in HSE06 and DD-RSH-CAM. It has no larger supercell.", "r²SCAN": 2.31}, {"member": "YAl3N4 (Cm)", "note": "It is (+2/0) in DD-RSH-CAM.", "r²SCAN": 2.94, "HSE06": 3.45, "DD-RSH-CAM": 3.57}, {"member": "InAl7N8 (Cm)", "r²SCAN": 3.69, "HSE06": 4.23, "DD-RSH-CAM": 4.78}, {"member": "Al7BN8 (Cm)", "note": "It is (+2/0) in HSE06 and DD-RSH-CAM.", "r²SCAN": 4.01, "HSE06": 4.52, "DD-RSH-CAM": 5.23}, {"member": "LaAlO3 (R-3c)", "note": "It isn't settled in DD-RSH-CAM.", "r²SCAN": 3.68, "HSE06": 4.5}, {"member": "GaAl7N8 (Cm)", "r²SCAN": 4.34, "HSE06": 4.89, "DD-RSH-CAM": 5.51}, {"member": "ScAl7N8 (Cm)", "r²SCAN": 4.3, "HSE06": 4.78, "DD-RSH-CAM": 5.35}, {"member": "AlN (P6_3mc)", "r²SCAN": 4.63, "HSE06": 5.18, "DD-RSH-CAM": 5.81}, {"member": "Y3Al5O12 (Ia-3d)", "r²SCAN": 4.73, "HSE06": 5.32, "DD-RSH-CAM": 6.7}, {"member": "MgAl2O4 (Fd-3m)", "r²SCAN": 5.01, "HSE06": 5.66, "DD-RSH-CAM": 7.78}, {"member": "Al2O3 (R-3c)", "r²SCAN": 6.23, "HSE06": 6.98, "DD-RSH-CAM": 8.46}, {"member": "AlF3 (R-3c)", "note": "It isn't settled in DD-RSH-CAM. It has no larger supercell.", "r²SCAN": 8.92, "HSE06": 9.59}], "agreement": {"margin": 0.05, "all methods": {"on_each_member's_sign": {"agree": 11, "disagree": 0}, "on_each_pair's_order": {"agree": 52, "disagree": 0, "too_close_to_tell": 3}}, "HSE06 against r²SCAN": {"on_each_member's_sign": {"agree": 11, "disagree": 0}, "on_each_pair's_order": {"agree": 52, "disagree": 0, "too_close_to_tell": 3}, "mean_difference": 0.602, "mean_absolute_difference_as_percent_of_the_mean_size": 12.6, "mean_absolute_difference_in_changes_between_members_as_percent_of_their_mean_size": 7.4}, "DD-RSH-CAM against r²SCAN": {"on_each_member's_sign": {"agree": 9, "disagree": 0}, "on_each_pair's_order": {"agree": 35, "disagree": 0, "too_close_to_tell": 1}, "mean_difference": 1.48, "mean_absolute_difference_as_percent_of_the_mean_size": 33.4, "mean_absolute_difference_in_changes_between_members_as_percent_of_their_mean_size": 73.6}}}, {"quantity": "the acceptor level, at which it turns negative, in eV above the valence-band top", "methods_and_checks": ["Each member is one guest atom in a supercell at one k-point, corrected for the cell's size, and usually by a larger cell in r²SCAN, which in narrow gaps has four. With VASP its structures were searched for in PBEsol and relaxed in r²SCAN, with rVV10 where that is named. The hybrids HSE06 and DD-RSH-CAM, in our DFT code, start mainly from those and from each other's, and r²SCAN's levels are set against HSE06's band edges, so the three aren't independent. Spin–orbit coupling is left out. Where an element has several sites, members may be on different ones. A value that isn't settled is left out, and the members' own records have further doubts. On 104 measured levels r²SCAN was 14% of the gap off on average, which passed our mark. It missed on 3d metals on a site and in Ge. On 105 measured levels HSE06 was 13% of the gap off on average, which passed our mark. It missed on 3d metals on a site, on interstitials and in Ge. On 98 measured levels DD-RSH-CAM was 16% of the gap off on average, which passed our mark. It missed on 3d metals on a site, on interstitials, in Ge, on single acceptors, on interstitial hydrogen and on 3d metals. The tests of the method as it's run here weren't blind: the calculation, and our rules for which values count, were refined after results on those cases had been seen, though nothing was fitted to them. In earlier blind tests against measurement, all three passed our mark on hydrogen and missed it on single donors, and r²SCAN passed it on 3d metals and missed it on single acceptors. A level in the gap is never negative, so the tally of signs says nothing here."], "members": [{"member": "In3AlAs4 (P-43m)", "r²SCAN+rVV10": 0.84, "HSE06": 0.46, "DD-RSH-CAM": 0.43}, {"member": "GaAlSb2 (P-4m2)", "note": "A spread carrier makes it less sure in DD-RSH-CAM.", "r²SCAN+rVV10": 0.51, "HSE06": 0.12, "DD-RSH-CAM": 0.2}, {"member": "Al2SbAs (P-4m2)", "r²SCAN+rVV10": 0.87, "HSE06": 0.49, "DD-RSH-CAM": 0.46}, {"member": "Ga7AlAs8 (F-43m)", "r²SCAN": 0.73, "HSE06": 0.4, "DD-RSH-CAM": 0.42}, {"member": "Al4Sb3As (P-43m)", "r²SCAN+rVV10": 0.82, "HSE06": 0.37, "DD-RSH-CAM": 0.22}, {"member": "Ga3AlAs4 (P-43m)", "r²SCAN": 0.81, "HSE06": 0.48, "DD-RSH-CAM": 0.52}, {"member": "Al8SbAs7 (F-43m)", "r²SCAN": 1.16, "HSE06": 0.78, "DD-RSH-CAM": 0.76}, {"member": "AlSb (F-43m)", "r²SCAN+rVV10": 0.77, "HSE06": 0.32, "DD-RSH-CAM": 0.26}, {"member": "GaAlAs2 (P-4m2)", "r²SCAN": 0.91, "HSE06": 0.58, "DD-RSH-CAM": 0.6}, {"member": "AlAs (F-43m)", "r²SCAN": 1.24, "HSE06": 0.84, "DD-RSH-CAM": 0.88}, {"member": "InAl3As4 (P-43m)", "r²SCAN": 1.06, "HSE06": 0.66, "DD-RSH-CAM": 0.66}, {"member": "Ga3AlP4 (P-43m)", "r²SCAN": 1.08, "HSE06": 0.79, "DD-RSH-CAM": 0.96}, {"member": "InAlP2 (P-4m2)", "r²SCAN": 1.11, "HSE06": 0.74, "DD-RSH-CAM": 0.83}, {"member": "AlP (F-43m)", "r²SCAN": 1.54, "HSE06": 1.18, "DD-RSH-CAM": 1.35}, {"member": "GaAl3P4 (P-43m)", "r²SCAN": 1.35, "HSE06": 1.02, "DD-RSH-CAM": 1.18}, {"member": "InAl3P4 (P-43m)", "note": "It has no larger supercell.", "r²SCAN": 1.33, "HSE06": 0.95, "DD-RSH-CAM": 1.08}, {"member": "YAl3N4 (Cm)", "r²SCAN": 2.66, "HSE06": 2.31, "DD-RSH-CAM": 2.95}, {"member": "InAl7N8 (Cm)", "r²SCAN": 3.34, "HSE06": 2.97, "DD-RSH-CAM": 3.74}, {"member": "Al7BN8 (Cm)", "r²SCAN": 3.25, "HSE06": 2.92, "DD-RSH-CAM": 3.75}, {"member": "LaAlO3 (R-3c)", "r²SCAN": 3.89, "HSE06": 3.68, "DD-RSH-CAM": 4.81}, {"member": "GaAl7N8 (Cm)", "r²SCAN": 3.62, "HSE06": 3.25, "DD-RSH-CAM": 4.08}, {"member": "ScAl7N8 (Cm)", "r²SCAN": 3.52, "HSE06": 3.19, "DD-RSH-CAM": 3.96}, {"member": "AlN (P6_3mc)", "r²SCAN": 3.72, "HSE06": 3.34, "DD-RSH-CAM": 4.2}, {"member": "Y3Al5O12 (Ia-3d)", "r²SCAN": 4.46, "HSE06": 4.18, "DD-RSH-CAM": 5.64}, {"member": "MgAl2O4 (Fd-3m)", "r²SCAN": 4.62, "HSE06": 4.29, "DD-RSH-CAM": 6.09}, {"member": "Al2O3 (R-3c)", "r²SCAN": 4.58, "HSE06": 4.22, "DD-RSH-CAM": 5.85}, {"member": "AlF3 (R-3c)", "note": "It has no larger supercell.", "r²SCAN": 6.83, "HSE06": 6.51, "DD-RSH-CAM": 10.38}], "agreement": {"margin": 0.05, "all methods": {"on_each_member's_sign": {"agree": 27, "disagree": 0}, "on_each_pair's_order": {"agree": 330, "disagree": 2, "too_close_to_tell": 19}}, "DD-RSH-CAM against HSE06": {"on_each_member's_sign": {"agree": 27, "disagree": 0}, "on_each_pair's_order": {"agree": 336, "disagree": 0, "too_close_to_tell": 15}, "mean_difference": 0.564, "mean_absolute_difference_as_percent_of_the_mean_size": 31.0, "mean_absolute_difference_in_changes_between_members_as_percent_of_their_mean_size": 44.5}, "r²SCAN against HSE06": {"on_each_member's_sign": {"agree": 22, "disagree": 0}, "on_each_pair's_order": {"agree": 221, "disagree": 0, "too_close_to_tell": 10}, "mean_difference": 0.342, "mean_absolute_difference_as_percent_of_the_mean_size": 15.3, "mean_absolute_difference_in_changes_between_members_as_percent_of_their_mean_size": 2.4}, "r²SCAN+rVV10 against HSE06": {"on_each_member's_sign": {"agree": 5, "disagree": 0}, "on_each_pair's_order": {"agree": 6, "disagree": 0, "too_close_to_tell": 4}, "mean_difference": 0.41, "mean_absolute_difference_as_percent_of_the_mean_size": 116.5, "mean_absolute_difference_in_changes_between_members_as_percent_of_their_mean_size": 23.9}}}, {"quantity": "formation energy from the elements at 0 K, with the Fermi level in mid-gap, in eV", "methods_and_checks": ["The guest comes from its element at 0 K, and any atom that it replaces returns to its own, so no compound limits their chemical potentials. The Fermi level is in the middle of HSE06's gap, and each method has its own lowest charge there. The elements have r²SCAN's structures and magnetic orders in each method, but for weak moments and moves worth under 0.05 eV, and any change that r²SCAN found in a larger supercell is added in each. Unless it's noted otherwise, the r²SCAN and rev-vdW-DF2 values are VASP's, shifted by our DFT code's difference from it on single points in r²SCAN. The HSE06 value comes from the same code and supercells as its levels, with no dispersion forces. The rev-vdW-DF2 value comes from single points in VASP on r²SCAN's structures and spins, at each charge within 0.5 eV of the lowest in r²SCAN. HSE06's and rev-vdW-DF2's formation energies haven't been checked against measurements."], "members": [{"member": "In3AlAs4 (P-43m)", "note": "The charge in mid-gap is 0 in r²SCAN+rVV10, −1 in HSE06, 0 in rev-vdW-DF2. HSE06's value rests on elemental Fe, and a hybrid is poorly suited to a magnetic metal.", "r²SCAN+rVV10": 1.91, "HSE06": 1.49, "rev-vdW-DF2": 2.06}, {"member": "GaAlSb2 (P-4m2)", "note": "HSE06's value rests on elemental Fe, and a hybrid is poorly suited to a magnetic metal.", "r²SCAN+rVV10": 1.77, "HSE06": 1.07, "rev-vdW-DF2": 1.91}, {"member": "Al2SbAs (P-4m2)", "r²SCAN+rVV10": 1.85, "rev-vdW-DF2": 2.08}, {"member": "Ga7AlAs8 (F-43m)", "note": "HSE06's value rests on elemental Fe, and a hybrid is poorly suited to a magnetic metal.", "r²SCAN": 1.93, "HSE06": 1.32, "rev-vdW-DF2": 2.13}, {"member": "Al4Sb3As (P-43m)", "note": "The charge in mid-gap is 0 in r²SCAN+rVV10, −1 in HSE06, 0 in rev-vdW-DF2. HSE06's value rests on elemental Fe, and a hybrid is poorly suited to a magnetic metal.", "r²SCAN+rVV10": 1.83, "HSE06": 1.13, "rev-vdW-DF2": 2.04}, {"member": "Ga3AlAs4 (P-43m)", "note": "HSE06's value rests on elemental Fe, and a hybrid is poorly suited to a magnetic metal.", "r²SCAN": 1.92, "HSE06": 1.28, "rev-vdW-DF2": 2.15}, {"member": "Al8SbAs7 (F-43m)", "note": "The charge in mid-gap is 0 in r²SCAN, −1 in HSE06, 0 in rev-vdW-DF2. HSE06's value rests on elemental Fe, and a hybrid is poorly suited to a magnetic metal.", "r²SCAN": 1.88, "HSE06": 1.49, "rev-vdW-DF2": 2.13}, {"member": "AlSb (F-43m)", "note": "HSE06's value rests on elemental Fe, and a hybrid is poorly suited to a magnetic metal.", "r²SCAN+rVV10": 1.76, "HSE06": 0.95, "rev-vdW-DF2": 1.95}, {"member": "GaAlAs2 (P-4m2)", "note": "HSE06's value rests on elemental Fe, and a hybrid is poorly suited to a magnetic metal.", "r²SCAN": 1.97, "HSE06": 1.32, "rev-vdW-DF2": 2.18}, {"member": "AlAs (F-43m)", "note": "The charge in mid-gap is 0 in r²SCAN, −1 in HSE06, 0 in rev-vdW-DF2. HSE06's value rests on elemental Fe, and a hybrid is poorly suited to a magnetic metal.", "r²SCAN": 2.02, "HSE06": 1.47, "rev-vdW-DF2": 2.3}, {"member": "InAl3As4 (P-43m)", "note": "HSE06's value rests on elemental Fe, and a hybrid is poorly suited to a magnetic metal.", "r²SCAN": 1.95, "HSE06": 1.21, "rev-vdW-DF2": 2.23}, {"member": "Ga3AlP4 (P-43m)", "note": "HSE06's value rests on elemental Fe, and a hybrid is poorly suited to a magnetic metal.", "r²SCAN": 2.0, "HSE06": 1.4, "rev-vdW-DF2": 2.17}, {"member": "InAlP2 (P-4m2)", "note": "HSE06's value rests on elemental Fe, and a hybrid is poorly suited to a magnetic metal.", "r²SCAN": 1.99, "HSE06": 1.3, "rev-vdW-DF2": 2.17}, {"member": "AlP (F-43m)", "note": "HSE06's value rests on elemental Fe, and a hybrid is poorly suited to a magnetic metal.", "r²SCAN": 2.1, "HSE06": 1.76, "rev-vdW-DF2": 2.39}, {"member": "GaAl3P4 (P-43m)", "note": "The charge in mid-gap is 0 in r²SCAN, −1 in HSE06, 0 in rev-vdW-DF2. HSE06's value rests on elemental Fe, and a hybrid is poorly suited to a magnetic metal.", "r²SCAN": 2.11, "HSE06": 1.63, "rev-vdW-DF2": 2.4}, {"member": "InAl3P4 (P-43m)", "note": "The charge in mid-gap is 0 in r²SCAN, −1 in HSE06, 0 in rev-vdW-DF2. HSE06's value rests on elemental Fe, and a hybrid is poorly suited to a magnetic metal. It has no larger supercell.", "r²SCAN": 2.08, "HSE06": 1.49, "rev-vdW-DF2": 2.37}, {"member": "YAl3N4 (Cm)", "note": "HSE06's value rests on elemental Fe, and a hybrid is poorly suited to a magnetic metal.", "r²SCAN": 2.92, "HSE06": 2.43, "rev-vdW-DF2": 3.29}, {"member": "InAl7N8 (Cm)", "note": "HSE06's value rests on elemental Fe, and a hybrid is poorly suited to a magnetic metal.", "r²SCAN": 3.43, "HSE06": 2.87, "rev-vdW-DF2": 3.86}, {"member": "Al7BN8 (Cm)", "note": "HSE06's value rests on elemental Fe, and a hybrid is poorly suited to a magnetic metal.", "r²SCAN": 3.47, "HSE06": 2.93, "rev-vdW-DF2": 3.85}, {"member": "LaAlO3 (R-3c)", "r²SCAN": 4.54, "rev-vdW-DF2": 5.13}, {"member": "GaAl7N8 (Cm)", "note": "HSE06's value rests on elemental Fe, and a hybrid is poorly suited to a magnetic metal.", "r²SCAN": 3.57, "HSE06": 3.01, "rev-vdW-DF2": 3.99}, {"member": "ScAl7N8 (Cm)", "note": "HSE06's value rests on elemental Fe, and a hybrid is poorly suited to a magnetic metal.", "r²SCAN": 3.34, "HSE06": 2.81, "rev-vdW-DF2": 3.73}, {"member": "AlN (P6_3mc)", "note": "HSE06's value rests on elemental Fe, and a hybrid is poorly suited to a magnetic metal.", "r²SCAN": 3.58, "HSE06": 3.02, "rev-vdW-DF2": 4.0}, {"member": "Y3Al5O12 (Ia-3d)", "note": "HSE06's value rests on elemental Fe, and a hybrid is poorly suited to a magnetic metal.", "r²SCAN": 4.32, "HSE06": 3.69, "rev-vdW-DF2": 4.72}, {"member": "MgAl2O4 (Fd-3m)", "note": "HSE06's value rests on elemental Fe, and a hybrid is poorly suited to a magnetic metal.", "r²SCAN": 4.52, "HSE06": 3.81, "rev-vdW-DF2": 5.17}, {"member": "Al2O3 (R-3c)", "note": "HSE06's value rests on elemental Fe, and a hybrid is poorly suited to a magnetic metal.", "r²SCAN": 4.61, "HSE06": 3.9, "rev-vdW-DF2": 5.24}, {"member": "AlF3 (R-3c)", "note": "HSE06's value rests on elemental Fe, and a hybrid is poorly suited to a magnetic metal. The shift of VASP's values is 0.23 eV downwards. It has no larger supercell.", "r²SCAN": 5.29, "HSE06": 4.49, "rev-vdW-DF2": 5.84}], "agreement": {"margin": 0.1, "all methods": {"on_each_member's_sign": {"agree": 27, "disagree": 0}, "on_each_pair's_order": {"agree": 259, "disagree": 4, "too_close_to_tell": 62}}, "HSE06 against rev-vdW-DF2": {"on_each_member's_sign": {"agree": 25, "disagree": 0}, "on_each_pair's_order": {"agree": 246, "disagree": 3, "too_close_to_tell": 51}, "mean_difference": -0.92, "mean_absolute_difference_as_percent_of_the_mean_size": 30.2, "mean_absolute_difference_in_changes_between_members_as_percent_of_their_mean_size": 16.7}, "r²SCAN against rev-vdW-DF2": {"on_each_member's_sign": {"agree": 22, "disagree": 0}, "on_each_pair's_order": {"agree": 188, "disagree": 0, "too_close_to_tell": 43}, "mean_difference": -0.359, "mean_absolute_difference_as_percent_of_the_mean_size": 10.8, "mean_absolute_difference_in_changes_between_members_as_percent_of_their_mean_size": 11.6}, "r²SCAN+rVV10 against rev-vdW-DF2": {"on_each_member's_sign": {"agree": 5, "disagree": 0}, "on_each_pair's_order": {"agree": 2, "disagree": 0, "too_close_to_tell": 8}, "mean_difference": -0.184, "mean_absolute_difference_as_percent_of_the_mean_size": 9.2, "mean_absolute_difference_in_changes_between_members_as_percent_of_their_mean_size": null}}}]}